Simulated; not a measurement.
{"formula": "La2(SeO3)3", "space_group": "Pnma", "property": "point defect", "of": {"defect": "O vacancy", "site": ["O", "8d", 0.0745, 0.0403, 0.8508]}, "method": {"name": "DD-RSH-CAM supercell at one k-point, with the atoms held where r²SCAN left them after a search in PBEsol, and corrected for its size", "program": "VASP 6.6.1, with our DFT code for the band gap and the permittivities, and pydefect 0.10.1 for the correction", "known_error": "Seven anion vacancies' levels were 0.2 eV from measured ones on average."}, "notes": ["Charges from +2 to 0 were calculated, in a supercell of 112 atoms whose images lie 11.1 Å apart. There, at one mean-value k-point, away from Γ, VASP relaxed eight defect structures with PBEsol, and then, with r²SCAN, the best at each charge that the defect held. A relaxation stops, often at its first step in the second functional, once it is predicted to gain under 4 meV more in the first or 8 meV in the second, and that gain is counted. One that runs out of steps may have up to 50 meV left. The size correction (after Kumagai and Oba) uses a static permittivity of 11.0 to 12.3 by axis. Of three sites it is on the one that is lowest at a charge of +2, by 0.19 and 0.28 eV in PBEsol. Its other charges were started only there, and on another site its levels may differ. Of the five sites that O has, only three were calculated.", "In our tests on nine oxides of Zn, Cd or main-group metals, DD-RSH-CAM's gap was always wider than the measured one, by 0.7 eV on average. So this gap may be too wide, and levels may lie nearer one edge or both than is given.", "The remaining notes are on the crystal's structure and ground state.", "The gap in r²SCAN is typically 20 to 30% too narrow, by our tests."], "caution": "Some of these results are doubtful; see the notes after them.", "structure": {"cell": {"a": 8.476, "b": 14.327, "c": 7.1}, "sites": [["La", "8d", 0.1987, 0.0639, 0.1813], ["Se", "4c", 0.4572, 0.25, 0.408], ["Se", "8d", 0.0478, 0.1245, 0.68], ["O", "4c", 0.1565, 0.25, 0.0682], ["O", "8d", 0.0572, 0.6557, 0.7618], ["O", "8d", 0.0745, 0.0403, 0.8508], ["O", "8d", 0.1149, 0.575, 0.413], ["O", "8d", 0.2004, 0.0974, 0.534]], "relaxed_in": "r²SCAN", "starting_structure": "a measured one from the Crystallography Open Database"}, "values": {"host_band_gap_eV": 6.57, "stable_charges": [2, 1, 0], "further_charges_may_be_stable": true, "transition_levels": [{"charges": "+2/+1", "above_valence_band_eV": 2.46, "below_conduction_band_eV": 4.11}, {"charges": "+1/0", "above_valence_band_eV": 3.24, "below_conduction_band_eV": 3.32}]}, "ground_state": {"method": "r²SCAN", "program": "our DFT code", "energy_above_hull_meV_per_atom": 0, "magnetic_order": "none"}, "notes_on_the_results": {"notes": ["VASP then ran DD-RSH-CAM on three of the defect's structures and on the perfect cell, with the atoms held. Those are the states that were stable in r²SCAN or might become so, and the hybrid hasn't tested any other charge. The valence-band top is the perfect cell's highest level, moved by r²SCAN's step from its k-point to the true top, and the gap of 6.6 eV is DD-RSH-CAM's by our DFT code. DD-RSH-CAM's share of exact exchange falls from 100% at short range to 28% at long range, which is the inverse of the crystal's electronic permittivity, and is half way between at 0.4 Å.", "As the Fermi level rises through the gap, the defect's charge goes from +2 to +1, then 0. (+2/+1) lies 2.46 eV above the valence-band top and 4.11 eV below the conduction-band bottom. (+1/0) lies 3.24 eV above the valence-band top and 3.32 eV below the conduction-band bottom. No negative state was found to be stable in the gap.", "Counting from the valence-band top, the study from r²SCAN's energies, in HSE06's gap of 5.1 eV, has (+2/+1) at 1.39 eV; (+1/0) at 2.19 eV. That puts (+2/+1) 3.67 eV and (+1/0) 2.86 eV below HSE06's conduction-band bottom.", "At a charge of +2, one O atom nearby moves 2.4 Å, into the empty site (so that the vacancy is then on that atom's site), and then has 1 Se at 1.69 Å. At a charge of +1, with one unpaired electron and 77% of the atoms' spin on one Se and one O, one O atom nearby moves 2.3 Å, into the empty site (so that the vacancy is then on that atom's site), and then has 1 Se at 1.71 Å. At a charge of 0, one O atom nearby moves 2.4 Å, into the empty site (so that the vacancy is then on that atom's site), and then has 1 Se at 1.80 Å and 3 La at 2.57 to 2.68 Å.", "At a charge of +1, DD-RSH-CAM leaves a force of 2.1 eV/Å, net of any in the perfect cell, on an atom, so that state might gain up to some tenths of an eV by relaxing.", "Much of the conduction-band bottom lies on La, whose 4f levels r²SCAN misplaces, so the defect's levels are less sure than usual. No run was made at a negative charge, since the search stops where PBEsol shows no level of the defect's own for more electrons, so such a state isn't ruled out.", "At a charge of +2, +1 and 0 the vacancy has moved from the site that is named to a neighbouring one, which may be of another kind. Only the nearest neighbours are listed, so longer bonds may be left out.", "The remaining notes are on the crystal's structure and ground state.", "Learned potentials relaxed some other structures of this formula and put them higher, and DFT didn't calculate them, so one may still be lower."]}, "run_times": {"this_property": ["Our DFT code, r²SCAN DFPT permittivity and Born charges with their ground state (56 atoms, 12 k-points, further k-points of its own for the field's response): 57 s on 16 vCPUs (AMD EPYC).", "Our DFT code, RPA@r²SCAN dielectric matrix at one q-point with its ground state (56 atoms, 2 k-points, 3,597 empty bands, 100 eV screening cutoff): 6.5 min on 16 vCPUs (AMD EPYC).", "Our DFT code, DD-RSH-CAM single point (56 atoms, 8 k-points): 6.0 min on 32 vCPUs (AMD EPYC).", "Our DFT code, DD-RSH-CAM's screened stand-in single point with band energies (56 atoms, 8 k-points, bands at 1 k-point): 7.9 min on 32 vCPUs (AMD EPYC).", "Our DFT code, r²SCAN single point (56 atoms, 12 k-points): 23 s on 4 vCPUs (AMD EPYC).", "Our DFT code, HSE06 single point with band energies (56 atoms, 8 k-points, bands at 1 k-point): 6.2 min on 32 vCPUs (AMD EPYC).", "Our DFT code, r²SCAN single point with band energies (56 atoms, 24 k-points, bands at 4 k-points): 18 s on 16 vCPUs (AMD EPYC).", "Our DFT code, r²SCAN DFPT Γ-point phonons, permittivity and Born charges with their ground state (56 atoms, 12 k-points, further k-points of its own for the field's response): 3.9 min on 16 vCPUs (AMD EPYC).", "pydefect, finite-size charge corrections, 10 runs: 2 to 3 s each on 4 vCPUs, summing to 21 s.", "Its runs, timed or not, include those on the perfect crystal, and the semilocal search for the defect's structures."]}}